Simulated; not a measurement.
{"formula": "LaCuTeS", "space_group": "P2_1/c", "property": "Seebeck coefficient against doping and temperature", "of": {"carriers": "holes"}, "method": {"name": "Boltzmann equation at a constant relaxation time, on r²SCAN's bands with spin–orbit coupling", "program": "The DFT code and BoltzTraP2 26.3.1", "known_error": "In our tests on 18 doped crystals with gaps under 1 eV in r²SCAN, it missed 76 measured coefficients by 24 μV/K in the median, and nine in ten by under 100."}, "notes": ["BoltzTraP2 interpolated the bands from 154 k-points that symmetry leaves distinct, and misses further points near the edges by about 1 meV.", "Each mass is that of one parabolic band with as many holes and the same conductivity or Seebeck coefficient. Those are of the holes alone, and count the undoped crystal's own among them.", "The values without an axis are for grains of all orientations side by side. In so low a symmetry the axes are the conductivity's principal ones, which are found anew at each doping and temperature.", "While one sign of carrier conducts, the coefficient depends on how the relaxation time changes with energy, and not on its length. The second set of values has scattering in proportion to the density of states, which in doped crystals missed measurements by more, nearly always falling short, and sometimes had the wrong sign.", "Doping only moves the Fermi level in the static crystal's bands, which is crude at 10²¹ per cm³. Phonon drag and polarons are left out, and whether the crystal can be so doped or so heated isn't calculated.", "The remaining notes are on the crystal's structure and ground state.", "r²SCAN puts Cu's and Ag's filled d levels too high, so such a compound's gap is typically 0.6 to 1.1 eV too narrow, and can close.", "With spin–orbit coupling a gap in r²SCAN is usually too narrow, so it needn't be nearer the real one than the gap without."], "caution": "Some of these results are doubtful; see the notes after them.", "structure": {"cell": {"a": 6.514, "b": 7.792, "c": 7.512, "beta": 94.69}, "sites": [["La", "4e", 0.1428, 0.0292, 0.2765], ["Cu", "4e", 0.4289, 0.6541, 0.4564], ["Te", "4e", 0.3805, 0.1088, 0.7228], ["S", "4e", 0.0948, 0.7277, 0.4999]], "relaxed_in": "r²SCAN", "starting_structure": "a measured one from the Crystallography Open Database"}, "values": {"net_doping_per_cm3": [1e+18, 1e+19, 1e+20, 1e+21], "seebeck_coefficient_microvolt_per_K": {"300 K": [383, 199, 85, 34], "600 K": [462, 320, 165, 64], "900 K": [43, 340, 224, 89]}, "seebeck_coefficient_with_scattering_by_density_of_states_microvolt_per_K": {"300 K": [310, 129, 21, 3], "600 K": [383, 222, 69, 10], "900 K": [49, 245, 118, 18]}, "seebeck_coefficient_by_axis_microvolt_per_K": {"best conducting": {"300 K": [373, 188, 82, 35], "600 K": [426, 311, 164, 65], "900 K": [-73, 307, 224, 88]}, "second": {"300 K": [387, 202, 85, 38], "600 K": [476, 322, 165, 70], "900 K": [102, 354, 226, 94]}, "third": {"300 K": [398, 214, 90, 27], "600 K": [505, 331, 167, 55], "900 K": [270, 377, 222, 83]}}, "conductivity_over_relaxation_time_1e18_per_ohm_m_s": {"300 K": [0.059, 0.55, 3.9, 28], "600 K": [0.047, 0.43, 3.7, 26], "900 K": [0.19, 0.4, 3.3, 24]}, "conductivity_over_relaxation_time_by_axis_1e18_per_ohm_m_s": {"best conducting": {"300 K": [0.078, 0.71, 4.5, 33], "600 K": [0.059, 0.52, 4.3, 31], "900 K": [0.28, 0.49, 3.9, 28]}, "second": {"300 K": [0.063, 0.59, 4.4, 31], "600 K": [0.052, 0.48, 4.1, 30], "900 K": [0.19, 0.44, 3.7, 27]}, "third": {"300 K": [0.035, 0.34, 2.8, 19], "600 K": [0.031, 0.29, 2.6, 18], "900 K": [0.094, 0.27, 2.3, 16]}}, "undoped_seebeck_coefficient_microvolt_per_K": {"300 K": -44, "600 K": -62, "900 K": -50}, "undoped_seebeck_coefficient_with_scattering_by_density_of_states_microvolt_per_K": {"300 K": 214, "600 K": 35, "900 K": -23}, "undoped_seebeck_coefficient_by_axis_microvolt_per_K": {"best conducting": {"300 K": -276, "600 K": -211, "900 K": -158}, "second": {"300 K": 152, "600 K": 38, "900 K": 8}, "third": {"300 K": 495, "600 K": 282, "900 K": 199}}, "undoped_conductivity_over_relaxation_time_1e18_per_ohm_m_s": {"300 K": 3.6e-05, "600 K": 0.018, "900 K": 0.19}, "undoped_conductivity_over_relaxation_time_by_axis_1e18_per_ohm_m_s": {"best conducting": {"300 K": 6e-05, "600 K": 0.029, "900 K": 0.29}, "second": {"300 K": 3.2e-05, "600 K": 0.017, "900 K": 0.18}, "third": {"300 K": 1.4e-05, "600 K": 0.0077, "900 K": 0.085}}, "undoped_carriers_of_each_sign_per_cm3": {"300 K": 290000000000000.0, "600 K": 1.8e+17, "900 K": 2.3e+18}, "fermi_level_below_the_valence_band_top_eV": {"300 K": [-0.05, 0.02, 0.14, 0.39], "600 K": [-0.17, -0.05, 0.1, 0.37], "900 K": [-0.24, -0.14, 0.05, 0.35]}, "conductivity_mass_in_electron_masses": {"300 K": [0.48, 0.52, 0.72, 1.0], "600 K": [0.64, 0.66, 0.77, 1.1], "900 K": [0.78, 0.79, 0.86, 1.2]}, "seebeck_mass_in_electron_masses": {"300 K": [0.42, 0.44, 0.64, 1.1], "600 K": [0.58, 0.6, 0.76, 1.1], "900 K": [0.75, 0.76, 0.85, 1.1]}, "highest_power_factor_over_relaxation_time_1e10_W_per_m_K2_s": {"300 K": 4.1, "600 K": 13, "900 K": 22}, "doping_at_that_power_factor_per_cm3": {"300 K": 4e+20, "600 K": 4e+20, "900 K": 5e+20}, "seebeck_coefficient_at_that_power_factor_microvolt_per_K": {"300 K": 57, "600 K": 100, "900 K": 132}, "with_a_coefficient_of_at_least_100_microvolt_per_K": {"highest_power_factor_over_relaxation_time_1e10_W_per_m_K2_s": {"300 K": 2.5}, "doping_at_that_power_factor_per_cm3": {"300 K": 6e+19}, "seebeck_coefficient_at_that_power_factor_microvolt_per_K": {"300 K": 100}}, "gap_of_these_bands_eV": 0.54}, "ground_state": {"method": "r²SCAN", "program": "dft", "energy_above_hull_meV_per_atom": 0, "magnetic_order": "none"}, "notes_on_the_results": {"notes": ["The undoped crystal's own electrons and holes change the coefficient by 10 μV/K or more up to 10¹⁸ per cm³ at 600 K and up to 10¹⁹ at 900 K, and the second set's often at heavier doping and lower temperature too. Those values hang on the gap, and on giving electrons and holes the same relaxation time. r²SCAN usually makes a gap too narrow. HSE06 gives these bands a gap of 0.87 eV.", "The bands have a gap of 0.54 eV, against a gap of 0.68 eV without spin–orbit coupling. r²SCAN puts empty f bands too low and filled ones too high, so these results would be unreliable if the narrow f bands of La lay near a band edge, which this calculation doesn't tell.", "Within 0.3 eV of their top, the valence bands have maxima at Γ (one valley) and at Γ (one valley, 0.17 eV lower).", "The undoped values hang on the gap, and the coefficient above all on the assumption that electrons and holes have the same relaxation time. At 300 and 600 K the two sets disagree even in its sign, so the bands alone don't settle it. At 300 K they hold only for a perfect crystal, since a real one's defects can outnumber so few carriers. At 300 K the coefficient can be tens of μV/K off, since the sums count no state over 18 kT from the Fermi level.", "The highest power factor is sought among the dopings of 10¹⁷ to 10²¹ per cm³ that give the coefficient the carriers' own sign, and leave the Fermi level within 0.5 eV of the gap. At 300 K its coefficient is under 100 μV/K in size, so the carriers' own conduction of heat would leave a poor thermoelectric."]}, "run_times": {"this_property": ["r²SCAN+SOC single point with band energies, 3 runs (16 atoms, 54 k-points): from 40 s (bands at 38 k-points) to 77 s (bands at 74 k-points) on 16 vCPUs (AMD EPYC), summing to 3.0 min.", "BoltzTraP2, band interpolation and Boltzmann transport (16 atoms, 9 bands, 154 irreducible k-points): 4 s on 4 vCPUs (AMD EPYC).", "BoltzTraP2, band interpolation and search for valleys (16 atoms, 9 bands, 154 irreducible k-points): 3 s on 4 vCPUs (AMD EPYC).", "Together these used 49 vCPU-minutes."]}}